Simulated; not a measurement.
{"formula": "Sc2CuZn", "space_group": "Fm-3m", "property": "optical response and colour of a metal", "method": {"name": "r²SCAN", "program": "dft", "known_error": "In our tests on 21 metals, its reflectance near 633 nm missed the measured one by 4 percentage points in the median, but by 19 to 28 in copper, TiN and AuAl₂, and in an earlier test by 38 in VN."}, "notes": ["The spectrum is that of independent particles, without local fields or spin–orbit coupling. The free electrons' damping isn't calculated, but taken as 0.1 eV. The transitions between bands are smeared by 0.1 eV, and their lifetimes, which would smooth peaks and dips, are left out.", "A reflectance is a flat surface's at normal incidence, and the colour is that of its mirror reflection in daylight. They and ε are means over polarisations. The film is free-standing and has that mean ε, and the sunlight is AM1.5G. The sphere is far smaller than the wavelength, and a value for a range is a mean over photon energy. The dip is the lowest clear local minimum from 390 to 750 nm, and its place is only rough.", "r²SCAN puts the filled d bands of Cu too high, so any transitions from them begin too low, in a true metal by some tenths of an eV.", "The lowest plasmon is taken as the first energy at which ε₁ rises through zero with an ε₂ under 2, or under 5 if that zero is sharp. The strongest peak of energy loss can lie far higher. Over 8 eV ε₁ often grazes zero, so the plasmon can be many eV wide, and another zero could have counted. Its energy hasn't been tested against measurement."], "structure": {"cell": {"a": 6.571}, "sites": [["Sc", "8c", 0.25, 0.25, 0.25], ["Cu", "4a", 0, 0, 0], ["Zn", "4b", 0.5, 0.5, 0.5]], "relaxed_in": "r²SCAN", "starting_structure": "a calculated one from the Materials Project"}, "values": {"unscreened_plasma_energy_of_free_electrons_eV": 5.27, "lowest_plasmon_eV": 13.24, "interband_onset_eV": null, "reflectance_percent": {"450 nm": 41, "550 nm": 39, "633 nm": 43, "650 nm": 43}, "permittivity_at_633_nm": {"ε1": 0.32, "ε2": 11}, "dip_in_reflectance": {"wavelength_nm": 500, "reflectance_percent": 37}, "interband_ε2": {"0.5 eV": 25, "0.75 eV": 9.3, "1 eV": 5.8, "1.25 eV": 11, "1.5 eV": 11, "2 eV": 10, "3 eV": 9.7, "5 eV": 8.9}, "colour_CIELAB": {"L*": 69, "a*": 5, "b*": 0, "C*": 5}, "sunlight_absorbed_by_an_opaque_piece_percent": 47, "daylight_through_a_10_nm_film_percent": 41, "absorption_of_a_small_sphere_in_water_um2_per_um3": {"400 to 700 nm": 20, "700 to 1350 nm": 11}, "mean_interband_ε2_from_800_to_2500_nm": 11}, "ground_state": {"method": "r²SCAN", "program": "dft", "energy_above_hull_meV_per_atom": 11, "magnetic_order": "none"}, "notes_on_the_results": {"notes": ["The mean ε₁ first rises through zero at 1.88 eV, but with an ε₂ of 11 that is too damped to count as a plasmon. The lowest zero that is sharp, or has little loss, is the plasmon at 13.24 eV.", "Up to 8 eV, the mean ε₂ of the transitions between bands has local peaks of 11 at 1.4 eV and 9.8 at 6.5 eV. It is already over 1 at 0.3 eV, the lowest energy that is looked at, so no onset is given. A clear window, in which it stays under 1 just above the plasmon, is looked for only where the plasmon lies under 5 eV.", "The absorption of a small sphere of it in water has no strong, clear peak between 0.5 and 5 eV, but rises to 52 μm² per μm³ by 5 eV. The sphere's plasmon needs ε₁ near −3.5 and a small ε₂."]}, "run_times": {"this_property": ["r²SCAN single point with independent-particle optics (4 atoms, 1,024 k-points, 59 bands, k·p interpolation between the k-points): 26 s on 4 vCPUs (AMD EPYC)."]}}